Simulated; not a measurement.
{"material": "amorphous SiO₂/largely crystalline HfO₂ with an oxide layer of 50% Sr and 50% V", "family": "dipole layers between amorphous silica and largely crystalline hafnia", "design": {"dopant": "V", "codopant": "Sr", "share": 50}, "added_cations_1e14_per_cm2": {"Sr": 3.63, "V": 3.63}, "method": "Learned potentials made this structure. NEP89 quenched the two films, and PET-MAD relaxed them, and then, with every mass set to 25 u, melted the middle of the stack at 5000 K, held it at 3200 K for 4.5 ps, cooled it to 1400 K in 9 ps and then to 100 K, and relaxed it. r²SCAN at 500 eV (PAW, Γ point, dipole correction) then relaxed it for up to 12 steps, towards 0.12 eV/Å. Atoms tagged 0 stayed where the potentials put them, and those tagged 2 moved as one body. The undoped stacks' and crystalline oxides' values were calculated beforehand in the DFT code, with the same PAW files. A threshold shift is the vacuum step of a blank, which is the same stack with a layer of HfO₂, less this stack's.", "check_against_measurements": "This method missed its check: for six elements, differences between mean shifts were 0.32 V off, where 0.25 was allowed and predicting no change gives 0.44. That supports a large change's direction, and not its size. The other quantities are unchecked. Measured with Sr alone, in other stacks: the most negative of five caps of unknown dose (Kirsch et al., Applied Physics Letters, 2008), whose shifts were 0.25 to 0.6 V in size (Sivasubramani et al., VLSI Symposium 2007). No measured shift was compared for V.", "limits": "There is no silicon channel, gate metal or fixed charge, and the layer was put at the interface by hand. The potentials have no explicit long-range electrostatics. PET-MAD's energies favour large dipoles more than r²SCAN's do, so it probably exaggerates differences between layers. The slab's free faces can set its gap. The melt's height is fixed by an assumed volume for each oxide, which the added thickness mostly repeats.", "note": "This is one small glass. Its step scatters from glass to glass by 0.6 to 1.2 V, depending on the layer, so only the mean of many is a prediction. A state's shares are as the DFT code divides it among the atoms, and another division would give other shares.", "zero_of_the_shifts": "The blank only adds HfO₂ to HfO₂, which should shift nothing, yet its vacuum step lies 0.26 ± 0.05 V from that of the stack with no layer, for an unknown cause. So the zero of these shifts is unsure by about that much, and those from the blank were mostly more negative than the measured ones.", "threshold_shift_of_all_cells_V": {"mean": -0.648, "standard_error": 0.08, "cells": 126, "mean_from_the_stack_with_no_layer": -0.387}, "r2SCAN": {"vacuum_step_hafnia_less_silica_eV": -1.579, "slab_gap_eV": 2.354, "highest_filled_state_shares": {"Si": 0.03, "O": 0.95, "Hf": 0.0, "V": 0.0, "Sr": 0.02}, "lowest_empty_state_shares": {"Si": 0.02, "O": 0.24, "Hf": 0.0, "V": 0.73, "Sr": 0.0}, "threshold_shift_V": 0.418, "largest_force_left_eV_per_angstrom": 0.456, "dopants": {"Sr": {"effective_coordination_number": 5.41, "oxygen_bond_angstrom": 2.508, "share_of_its_oxygens_on_Si": 0.63, "share_of_its_oxygens_on_Hf": 0.26}, "V": {"effective_coordination_number": 3.73, "oxygen_bond_angstrom": 1.717, "share_of_its_oxygens_on_Si": 0.25, "share_of_its_oxygens_on_Hf": 0.44}}, "Si_O_Si_bridges": 41, "oxygens_on_one_Si": 14, "O_O_bonds": 0}, "structure_from_the_learned_potentials": {"cell_angstrom": [10.5, 10.5, 30.0], "elements": "Si Si O O Si O Si O Si Si O O O O O O Si O O Si O O Si O O O O O Si O O O O Si O O Si Si O O Si O Si Si O O Si Si O O O O O O Si O O O O O O O Si O O Si O Si Si O O Si O O O O O O Hf O Hf O O O Hf O O O O O O O Hf O O Hf O O O Hf O Hf Hf Hf Hf O Hf O Hf Hf O Hf O O O O O Hf O O Hf Hf O O Hf Hf O O O O O O O O O Hf Hf O O O Hf O Hf Hf O O O O V V O O O Sr Sr O V O O V Sr O O O Sr O", "tags": "0101000011100001110111100100111111100110000111000101011000111001111011102221111221112111112212221111212212212112212121122121211112111222112111121111111111111111111111", "positions_angstrom": [[4.026, 0.804, 6.216], [8.797, 4.548, 10.229], [7.85, 9.579, 5.37], [8.116, 6.004, 9.979], [6.425, 9.243, 6.127], [7.815, 1.216, 8.583], [9.622, 6.257, 6.045], [5.628, 2.714, 8.863], [3.696, 6.738, 13.47], [2.782, 2.424, 10.733], [0.184, 5.978, 11.931], [0.784, 2.546, 5.525], [5.471, 4.987, 5.576], [0.204, 5.222, 5.344], [9.85, 6.064, 7.664], [6.126, 7.645, 9.666], [7.042, 2.322, 9.501], [1.989, 9.908, 9.602], [6.724, 6.075, 7.637], [6.668, 6.202, 9.234], [7.971, 3.6, 9.258], [3.575, 3.774, 10.283], [9.722, 5.06, 12.913], [9.876, 7.841, 5.698], [8.093, 5.905, 5.535], [3.265, 9.449, 11.917], [2.8, 4.302, 5.464], [1.184, 4.244, 7.537], [4.792, 4.866, 15.535], [5.693, 9.853, 10.903], [1.518, 6.115, 9.548], [2.084, 1.978, 9.333], [3.192, 7.737, 14.662], [4.685, 4.0, 9.156], [5.612, 5.144, 9.809], [3.598, 0.368, 7.749], [8.024, 10.09, 8.493], [1.487, 6.536, 11.14], [5.161, 7.217, 12.984], [4.524, 2.376, 6.06], [1.084, 0.961, 5.828], [5.212, 10.276, 5.743], [9.383, 9.387, 5.939], [6.785, 8.728, 10.647], [8.532, 9.442, 16.674], [0.935, 4.99, 17.486], [1.238, 4.073, 5.926], [2.177, 0.593, 8.538], [4.113, 4.438, 7.717], [3.687, 5.341, 16.657], [6.049, 7.687, 5.729], [2.755, 6.368, 12.166], [2.629, 0.649, 5.347], [8.108, 9.42, 9.963], [4.518, 10.494, 11.831], [6.734, 9.429, 7.73], [9.28, 9.691, 7.545], [1.032, 0.646, 7.416], [6.841, 2.227, 11.107], [10.28, 4.383, 9.684], [1.143, 8.105, 11.148], [10.432, 10.447, 5.246], [4.257, 4.004, 6.159], [7.224, 2.591, 13.775], [4.803, 3.108, 12.834], [1.802, 9.598, 11.188], [0.731, 10.399, 12.029], [0.467, 5.274, 8.557], [2.433, 5.58, 17.612], [5.142, 8.225, 17.245], [1.255, 1.447, 15.075], [6.55, 6.152, 6.042], [5.38, 9.846, 23.942], [7.846, 8.426, 22.599], [2.831, 9.969, 24.055], [7.591, 2.364, 20.767], [1.437, 2.888, 20.329], [0.012, 1.28, 21.98], [2.598, 1.384, 19.665], [10.354, 9.997, 24.098], [9.682, 1.422, 23.745], [3.332, 9.329, 18.753], [0.032, 8.253, 21.984], [4.264, 1.411, 18.496], [9.449, 4.76, 23.612], [6.739, 1.571, 18.032], [9.555, 3.355, 19.638], [1.386, 6.565, 20.308], [8.686, 1.299, 15.565], [0.114, 4.808, 21.94], [2.942, 6.627, 23.983], [7.87, 4.574, 22.428], [3.392, 8.593, 16.489], [0.446, 3.086, 23.892], [8.315, 6.452, 24.073], [6.602, 10.031, 22.372], [7.179, 7.977, 14.466], [9.339, 5.812, 19.31], [5.318, 5.007, 21.964], [0.554, 4.736, 19.479], [5.41, 1.37, 22.136], [1.626, 8.342, 19.389], [4.085, 8.309, 23.493], [1.775, 3.082, 22.366], [8.723, 8.146, 20.096], [2.598, 8.336, 22.079], [1.487, 10.032, 22.449], [1.371, 9.505, 16.488], [4.137, 1.122, 23.746], [5.795, 1.774, 19.929], [2.295, 7.224, 17.672], [9.507, 8.101, 23.65], [0.255, 6.512, 23.954], [5.37, 8.296, 21.838], [2.676, 4.874, 22.138], [7.542, 6.491, 20.748], [5.663, 1.813, 24.754], [4.479, 4.83, 20.117], [4.056, 2.784, 20.47], [8.533, 3.032, 24.454], [6.811, 6.401, 22.555], [8.008, 4.521, 20.22], [7.921, 0.942, 23.024], [1.52, 10.232, 20.39], [4.205, 5.01, 23.647], [5.211, 8.54, 19.32], [8.454, 10.444, 13.045], [6.209, 4.164, 19.355], [3.577, 0.227, 16.14], [3.362, 3.086, 23.816], [9.303, 0.898, 18.306], [7.193, 8.292, 18.929], [8.465, 10.063, 20.725], [5.434, 6.838, 23.929], [2.615, 1.218, 22.224], [1.569, 6.536, 22.384], [5.153, 1.538, 16.737], [5.776, 10.309, 20.3], [5.894, 4.365, 24.434], [1.667, 1.474, 17.89], [9.258, 1.323, 20.187], [2.785, 4.805, 19.012], [7.022, 0.625, 14.051], [6.723, 2.879, 23.514], [8.71, 6.183, 13.537], [6.551, 5.073, 12.644], [5.222, 0.28, 13.249], [6.175, 5.607, 15.511], [8.189, 0.513, 16.946], [1.821, 0.617, 16.387], [1.754, 2.682, 11.9], [0.045, 4.123, 13.867], [4.55, 6.749, 19.744], [7.442, 7.242, 16.744], [2.388, 3.4, 13.986], [4.758, 3.228, 15.74], [6.352, 3.376, 12.502], [8.89, 4.11, 11.8], [3.904, 1.275, 11.066], [6.894, 6.873, 13.284], [9.722, 8.543, 12.74], [3.903, 5.266, 14.184], [7.42, 7.913, 11.914], [6.384, 0.226, 15.935], [10.106, 1.791, 12.957], [10.264, 8.502, 18.94]]}, "structure_after_r2SCAN": {"cell_angstrom": [10.5, 10.5, 30.0], "elements": "Si Si O O Si O Si O Si Si O O O O O O Si O O Si O O Si O O O O O Si O O O O Si O O Si Si O O Si O Si Si O O Si Si O O O O O O Si O O O O O O O Si O O Si O Si Si O O Si O O O O O O Hf O Hf O O O Hf O O O O O O O Hf O O Hf O O O Hf O Hf Hf Hf Hf O Hf O Hf Hf O Hf O O O O O Hf O O Hf Hf O O Hf Hf O O O O O O O O O Hf Hf O O O Hf O Hf Hf O O O O V V O O O Sr Sr O V O O V Sr O O O Sr O", "tags": "0101000011100001110111100100111111100110000111000101011000111001111011102221111221112111112212221111212212212112212121122121211112111222112111121111111111111111111111", "positions_angstrom": [[4.026, 0.804, 6.216], [8.731, 4.597, 10.154], [7.85, 9.579, 5.37], [8.066, 6.07, 9.965], [6.425, 9.243, 6.127], [7.815, 1.216, 8.583], [9.622, 6.257, 6.045], [5.628, 2.714, 8.863], [3.519, 6.546, 13.564], [2.701, 2.486, 10.73], [0.013, 5.998, 11.797], [0.784, 2.546, 5.525], [5.471, 4.987, 5.576], [0.204, 5.222, 5.344], [9.85, 6.064, 7.664], [6.033, 7.661, 9.65], [7.058, 2.352, 9.465], [2.023, 9.865, 9.565], [6.724, 6.075, 7.637], [6.613, 6.236, 9.222], [7.939, 3.656, 9.141], [3.523, 3.809, 10.248], [9.531, 5.168, 12.829], [9.876, 7.841, 5.698], [8.093, 5.905, 5.535], [3.172, 9.593, 11.979], [2.8, 4.302, 5.464], [1.184, 4.244, 7.537], [4.087, 4.607, 15.911], [5.51, 9.951, 10.705], [1.502, 6.1, 9.561], [2.032, 1.969, 9.34], [2.836, 7.508, 14.702], [4.676, 3.996, 9.156], [5.605, 5.139, 9.825], [3.598, 0.368, 7.749], [8.024, 10.09, 8.493], [1.427, 6.471, 11.169], [4.863, 7.138, 12.896], [4.524, 2.376, 6.06], [1.084, 0.961, 5.828], [5.212, 10.276, 5.743], [9.383, 9.387, 5.939], [6.61, 8.806, 10.613], [7.697, 9.235, 16.857], [-0.072, 4.829, 17.527], [1.238, 4.073, 5.926], [2.177, 0.593, 8.538], [4.113, 4.438, 7.717], [2.485, 4.874, 16.372], [6.049, 7.687, 5.729], [2.543, 6.08, 12.304], [2.629, 0.649, 5.347], [8.019, 9.428, 9.983], [4.461, 10.574, 11.792], [6.734, 9.429, 7.73], [9.28, 9.691, 7.545], [1.032, 0.646, 7.416], [6.923, 2.26, 11.078], [10.229, 4.394, 9.669], [1.239, 8.063, 11.218], [10.432, 10.447, 5.246], [4.257, 4.004, 6.159], [7.297, 2.576, 13.749], [4.87, 3.034, 12.825], [1.763, 9.605, 11.15], [0.564, 10.419, 11.794], [0.467, 5.274, 8.557], [1.468, 5.299, 17.541], [4.377, 8.15, 17.339], [0.805, 1.361, 14.925], [6.55, 6.152, 6.042], [4.458, 9.566, 24.012], [6.924, 8.147, 22.669], [1.908, 9.69, 24.125], [6.663, 2.134, 20.925], [0.508, 2.59, 20.359], [-0.886, 1.018, 22.067], [1.696, 1.105, 19.632], [9.431, 9.718, 24.168], [8.76, 1.144, 23.815], [2.448, 9.072, 18.809], [-0.902, 7.953, 22.045], [3.466, 1.125, 18.578], [8.527, 4.481, 23.682], [5.995, 1.216, 18.229], [8.615, 3.097, 19.745], [0.513, 6.255, 20.356], [8.15, 1.18, 15.928], [-0.807, 4.546, 22.008], [2.02, 6.348, 24.053], [6.948, 4.295, 22.498], [2.663, 8.36, 16.5], [-0.476, 2.806, 23.962], [7.393, 6.173, 24.143], [5.68, 9.752, 22.442], [6.675, 7.372, 14.7], [8.386, 5.501, 19.276], [4.378, 4.753, 22.019], [-0.388, 4.476, 19.512], [4.488, 1.091, 22.206], [0.784, 8.039, 19.433], [3.163, 8.03, 23.563], [0.853, 2.802, 22.436], [7.88, 7.927, 20.251], [1.676, 8.057, 22.149], [0.564, 9.753, 22.519], [0.675, 9.321, 16.242], [3.215, 0.844, 23.816], [4.871, 1.53, 20.071], [1.506, 6.952, 17.646], [8.585, 7.822, 23.72], [-0.667, 6.233, 24.024], [4.437, 8.011, 21.912], [1.753, 4.595, 22.208], [6.744, 6.227, 20.867], [4.741, 1.534, 24.824], [3.513, 4.564, 20.161], [3.088, 2.512, 20.538], [7.61, 2.753, 24.524], [5.889, 6.122, 22.625], [7.061, 4.257, 20.272], [6.999, 0.663, 23.094], [0.646, 9.939, 20.447], [3.282, 4.731, 23.717], [4.362, 8.289, 19.391], [8.418, 10.427, 13.323], [5.241, 3.831, 19.496], [2.918, -0.021, 16.172], [2.439, 2.808, 23.886], [8.628, 0.571, 18.536], [6.344, 8.04, 19.096], [7.575, 9.822, 20.857], [4.512, 6.56, 23.999], [1.693, 0.939, 22.294], [0.646, 6.257, 22.454], [4.475, 1.238, 16.826], [4.9, 10.036, 20.407], [4.971, 4.086, 24.504], [0.918, 1.216, 17.79], [8.354, 1.108, 20.355], [1.901, 4.507, 18.91], [6.934, 0.651, 14.224], [5.8, 2.6, 23.584], [8.574, 6.362, 13.342], [6.432, 5.085, 12.842], [5.284, 0.291, 13.144], [5.268, 5.25, 16.685], [7.483, 0.309, 17.197], [1.16, 0.431, 16.252], [1.643, 2.773, 11.866], [-0.227, 4.187, 13.808], [3.656, 6.482, 19.778], [6.944, 6.859, 17.049], [2.027, 3.44, 14.041], [4.085, 2.95, 15.88], [6.394, 3.351, 12.511], [8.693, 4.181, 11.734], [3.84, 1.387, 11.103], [6.632, 6.822, 13.183], [9.53, 8.572, 12.447], [3.873, 5.124, 14.336], [7.108, 8.148, 12.012], [5.809, 0.204, 15.891], [9.891, 1.824, 12.679], [9.407, 8.166, 19.022]]}, "run_times": ["melt and quench of 2 cells with the learned potential PET-MAD, 64 runs (166 atoms): 2,007 to 5,670 s each on 4 vCPUs (AMD EPYC, Intel Xeon).", "r²SCAN relaxation, 128 runs (166 atoms): 115 to 1,144 s each on 16 vCPUs (AMD EPYC, Intel Xeon).", "HSE06 single point, 4 runs (166 atoms): 723 to 1,045 s each on 16 vCPUs (AMD EPYC, Intel Xeon)."]}